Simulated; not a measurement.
{"series": "Ions by the loss of OH2 from Ga(OH2)X, in the gas", "what_changes": "the ligand X", "about": "These values are gathered from the members' own records, and the series may have further members that aren't given here. A pair of members is compared in the methods that have both. The methods disagree on it if two put it in opposite orders, each by more than any stated margin, and it's otherwise too close to tell if one is within that margin. Signs are counted likewise. A percentage is null where the mean size is within the margin. Agreement between methods doesn't show that they're right.", "quantities": [{"quantity": "the threshold at 0 K of dissociative ionisation, in eV", "methods_and_checks": ["A threshold is the least energy that an electron has to bring for the parts at rest, with no barrier or resonance calculated, and a negative one means that the step gives out energy. Single points in PySCF, in a triple-zeta basis with diffuse functions (quadruple zeta for CCSD(T)), on ωB97X-D3(BJ) structures, with a shared spin–orbit shift and, unless the value is vertical, zero-point energy. A member may never have been made. Each ion has the lowest form that any start reached. Other isomers weren't searched for, and may lie lower. The check that follows covers only the members that are marked as within it. On 16 measured thresholds of dissociative ionisation (of halomethanes, three hydrides and three carbonyls), ωB97M-V is off by a mean of 0.25 eV (2.1%), which passes the limit of 3% that was set beforehand, as do its trends."], "members": [{"member": "e⁻ + GaH(OH2) → GaH⁺ + H2O + 2 e⁻ (X = H)", "ωB97M-V": 8.71, "PBE0-D3(BJ)": 8.63, "r²SCAN-D4": 8.65, "B2GP-PLYP-D3(BJ)": 8.61, "CCSD(T)": 8.72}, {"member": "e⁻ + GaMe(OH2) → GaMe⁺ + H2O + 2 e⁻ (X = Me)", "ωB97M-V": 8.02, "PBE0-D3(BJ)": 7.92, "r²SCAN-D4": 7.96, "B2GP-PLYP-D3(BJ)": 7.96, "CCSD(T)": 8.07}, {"member": "e⁻ + GaCl(OH2) → GaCl⁺ + H2O + 2 e⁻ (X = Cl)", "ωB97M-V": 10.22, "PBE0-D3(BJ)": 10.12, "r²SCAN-D4": 10.15, "B2GP-PLYP-D3(BJ)": 10.13, "CCSD(T)": 10.2}], "agreement": {"margin": 0.05, "all methods": {"on_each_member's_sign": {"agree": 3, "disagree": 0}, "on_each_pair's_order": {"agree": 3, "disagree": 0}}, "PBE0-D3(BJ) against ωB97M-V": {"on_each_member's_sign": {"agree": 3, "disagree": 0}, "on_each_pair's_order": {"agree": 3, "disagree": 0}, "mean_difference": -0.0933, "mean_absolute_difference_as_percent_of_the_mean_size": 1.0, "mean_absolute_difference_in_changes_between_members_as_percent_of_their_mean_size": 0.9}, "r²SCAN-D4 against ωB97M-V": {"on_each_member's_sign": {"agree": 3, "disagree": 0}, "on_each_pair's_order": {"agree": 3, "disagree": 0}, "mean_difference": -0.0633, "mean_absolute_difference_as_percent_of_the_mean_size": 0.7, "mean_absolute_difference_in_changes_between_members_as_percent_of_their_mean_size": 0.5}, "B2GP-PLYP-D3(BJ) against ωB97M-V": {"on_each_member's_sign": {"agree": 3, "disagree": 0}, "on_each_pair's_order": {"agree": 3, "disagree": 0}, "mean_difference": -0.0833, "mean_absolute_difference_as_percent_of_the_mean_size": 0.9, "mean_absolute_difference_in_changes_between_members_as_percent_of_their_mean_size": 1.8}, "CCSD(T) against ωB97M-V": {"on_each_member's_sign": {"agree": 3, "disagree": 0}, "on_each_pair's_order": {"agree": 3, "disagree": 0}, "mean_difference": 0.0133, "mean_absolute_difference_as_percent_of_the_mean_size": 0.3, "mean_absolute_difference_in_changes_between_members_as_percent_of_their_mean_size": 3.2}}}, {"quantity": "the threshold at 0 K of dissociative attachment, with the electron on what remains, in eV", "methods_and_checks": ["A threshold is the least energy that an electron has to bring for the parts at rest, with no barrier or resonance calculated, and a negative one means that the step gives out energy. Single points in PySCF, in a triple-zeta basis with diffuse functions (quadruple zeta for CCSD(T)), on ωB97X-D3(BJ) structures, with a shared spin–orbit shift and, unless the value is vertical, zero-point energy. A member may never have been made. Each ion has the lowest form that any start reached. Other isomers weren't searched for, and may lie lower. Thresholds of attachment aren't checked against measurements."], "members": [{"member": "e⁻ + GaH(OH2) → GaH⁻ + H2O (X = H)", "ωB97M-V": 0.21, "PBE0-D3(BJ)": 0.07, "r²SCAN-D4": 0.0, "B2GP-PLYP-D3(BJ)": 0.19, "CCSD(T)": 0.11}, {"member": "e⁻ + GaCl(OH2) → GaCl⁻ + H2O (X = Cl)", "ωB97M-V": 0.14, "PBE0-D3(BJ)": 0.03, "r²SCAN-D4": 0.0, "B2GP-PLYP-D3(BJ)": 0.12, "CCSD(T)": 0.08}], "agreement": {"margin": 0.05, "all methods": {"on_each_member's_sign": {"agree": 0, "disagree": 0, "too_close_to_tell": 2}, "on_each_pair's_order": {"agree": 0, "disagree": 0, "too_close_to_tell": 1}}, "PBE0-D3(BJ) against ωB97M-V": {"on_each_member's_sign": {"agree": 1, "disagree": 0, "too_close_to_tell": 1}, "on_each_pair's_order": {"agree": 0, "disagree": 0, "too_close_to_tell": 1}, "mean_difference": -0.125, "mean_absolute_difference_as_percent_of_the_mean_size": 71.4, "mean_absolute_difference_in_changes_between_members_as_percent_of_their_mean_size": 42.9}, "r²SCAN-D4 against ωB97M-V": {"on_each_member's_sign": {"agree": 0, "disagree": 0, "too_close_to_tell": 2}, "on_each_pair's_order": {"agree": 0, "disagree": 0, "too_close_to_tell": 1}, "mean_difference": -0.175, "mean_absolute_difference_as_percent_of_the_mean_size": 100.0, "mean_absolute_difference_in_changes_between_members_as_percent_of_their_mean_size": 100.0}, "B2GP-PLYP-D3(BJ) against ωB97M-V": {"on_each_member's_sign": {"agree": 2, "disagree": 0}, "on_each_pair's_order": {"agree": 1, "disagree": 0}, "mean_difference": -0.02, "mean_absolute_difference_as_percent_of_the_mean_size": 11.4, "mean_absolute_difference_in_changes_between_members_as_percent_of_their_mean_size": 0.0}, "CCSD(T) against ωB97M-V": {"on_each_member's_sign": {"agree": 2, "disagree": 0}, "on_each_pair's_order": {"agree": 0, "disagree": 0, "too_close_to_tell": 1}, "mean_difference": -0.08, "mean_absolute_difference_as_percent_of_the_mean_size": 45.7, "mean_absolute_difference_in_changes_between_members_as_percent_of_their_mean_size": 57.1}}}]}